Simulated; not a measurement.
{"formula": "Hf2Ga3", "space_group": "Fdd2", "property": "relaxed structure and formation energy", "method": {"name": "r²SCAN", "program": "dft", "known_error": "On alloys and other crystals with few anions or none in our tests, it missed measured formation enthalpies by 0.05 eV per atom and volumes by 1.5% on average."}, "notes": ["The values with spin–orbit coupling rest on a further run, with no atom moved. All the others leave it out.", "The hull is built from a list of measured and predicted phases of these elements, in the same method. Most of those were relaxed by a learned potential and then loosely by DFT, which in a few left the potential's cell as it was.", "In our tests the cohesive energies of 22 transition metals missed by 0.4 eV per atom on average, and a compound carries its elements' errors in proportion.", "The states at the Fermi level are averaged over about 0.1 eV.", "A label such as Ga1 counts that element's sites, in the structure's order.", "The formation energy is relative to hcp Hf and α-Ga."], "values": {"formation_energy_eV_per_atom": -0.56, "energy_above_hull_meV_per_atom": 0, "cohesive_energy_eV_per_atom": 4.81, "band_gap_eV": 0.0, "states_at_fermi_level_per_eV_per_atom": 0.42, "unenhanced_sommerfeld_coefficient_mJ_per_K2_per_mol_of_atoms": 0.99, "density_g_per_cm3": 10.83, "volume_Å3_per_atom": 17.37, "magnetic_order": "none", "formation_energy_with_spin_orbit_eV_per_atom": -0.561, "band_gap_with_spin_orbit_eV": 0.0, "states_at_fermi_level_with_spin_orbit_per_eV_per_atom": 0.42, "dimensions_of_bonding": 3, "is_polar": true, "nearest_neighbours_Å": {"Ga–Ga": 2.58, "Hf–Ga": 2.78}, "neighbours": {"Hf": "9 Ga at 2.78 to 3.14 Å and 4 Hf (2 at 3.34 and 2 at 3.35 Å)", "Ga1": "4 Ga (2 at 2.58 and 2 at 2.67 Å) and 6 Hf (2 at 2.78, 2 at 2.87 and 2 at 3.14 Å)", "Ga2": "4 Ga (1 at 2.58, 1 at 2.67 and 2 at 2.72 Å) and 6 Hf at 2.82 to 2.99 Å"}, "lowest_mixture_of_other_formulas": [{"formula": "HfGa2", "space_group": "I4_1/amd", "share_of_atoms": 0.6, "formation_energy_eV_per_atom": -0.501, "structure_is_from": "the Materials Project"}, {"formula": "HfGa", "space_group": "I4_1/amd", "share_of_atoms": 0.4, "formation_energy_eV_per_atom": -0.604, "structure_is_by_analogy": true}], "energy_above_that_mixture_meV_per_atom": -18}, "measured": ["Measured at an unlisted temperature: a = 9.402 Å, b = 13.630 Å and c = 5.472 Å (Zeitschrift für Metallkunde 53, 474, 1962; COD 1522706). The relaxed volume is 0.9% smaller. In the measured cell, the relaxed fractional coordinates put every atom within 0.21 Å of its measured place.", "Measured: volume 17.53 Å³/atom (diffraction)."], "structure": {"cell": {"a": 9.356, "b": 13.636, "c": 5.445}, "sites": [["Hf", "16b", 0.0694, 0.1977, 0], ["Ga", "8a", 0, 0, 0.1339], ["Ga", "16b", 0.0699, 0.1158, 0.5101]], "relaxed_in": "r²SCAN", "before_relaxation": {"source": "a measured one from the Crystallography Open Database", "space_group": "Fdd2", "cell": {"a": 9.402, "b": 13.63, "c": 5.472}, "sites": [["Hf", "16b", 0.071, 0.196, 0], ["Ga", "8a", 0, 0, 0.13], ["Ga", "16b", 0.065, 0.13, 0.5]]}}, "notes_on_the_results": {"notes": ["DFT reaches this structure both by itself and after a learned potential has taken the relaxation's first steps. No distortion of lower symmetry was looked for, except any that an order of spins or orbitals brings, so the crystal may be unstable against one.", "The HfGa in the mixture lies 29 meV per atom below a measured form, which is in space group Pbcm (COD 1522450).", "Learned potentials relaxed some other structures of this formula and put them higher, and DFT didn't calculate them. The nearest is in space group P4/m, and is estimated to lie about 65 meV per atom higher.", "The relaxed crystal is itself among the listed phases, one from the Materials Project, and the Materials Project or the COD lists a sample in its space group.", "No lower state came from starting with parallel or opposed spins."]}, "run_times": {"relaxation_and_ground_state": ["r²SCAN single point, 7 runs (10 atoms): from 14 s (192 k-points, light settings) to 96 s (600 k-points) on 4 vCPUs, summing to 7.4 min.", "r²SCAN single point, 5 runs (spin-polarised, light settings): from 36 s (10 atoms, 192 k-points) to 50 s (20 atoms, 96 k-points) on 16 vCPUs (AMD EPYC), summing to 3.5 min.", "r²SCAN relaxation (10 atoms, 240 k-points, 5 steps): 39 s on 16 vCPUs (AMD EPYC).", "r²SCAN relaxation (10 atoms, 84 k-points, 6 steps): 1.9 min on 4 vCPUs (Intel Xeon).", "r²SCAN single point with band energies (10 atoms, 240 k-points, bands at 213 k-points): 2.2 min on 4 vCPUs (Intel Xeon 6975P-C).", "r²SCAN single point with density of states (10 atoms, 108 k-points, 864-point k-mesh for the density of states): 58 s on 4 vCPUs (Intel Xeon 6975P-C).", "r²SCAN+SOC single point with density of states (10 atoms, 108 k-points, 864-point k-mesh for the density of states): 1.8 min on 16 vCPUs (AMD EPYC).", "Together these used 2.4 vCPU-hours."]}}